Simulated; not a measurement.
{"molecule": "ZnMe2(PMe3)", "what": "The cross section and rate for the ionisation of dimethyl(trimethylphosphine)zinc by electrons, with its polarisability, in the gas", "formula": "C5H15PZn", "ligands": {"Me": "methyl", "PMe3": "trimethylphosphine"}, "about": "Each species is calculated as one molecule in vacuum, in its lowest form found. Molecules are chosen to fill series, and some have never been made.", "series": ["The ions of MMe2(PMe3), in the gas", "The ions of Zn(PMe3)X2, in the gas", "The ions of ZnMe2L (L neutral), in the gas"], "method": {"structure": "The lowest form found of the neutral, a singlet, from starts that the learned potential OrbMol-v2 proposed. It was relaxed in ωB97X-D3(BJ), in PySCF.", "cross_section": "The binary-encounter-Bethe (BEB) model of Kim and Rudd (Phys. Rev. A 50, 3954), a formula with no fitted constant, on the binding and kinetic energies of Hartree–Fock orbitals from PySCF 2.15.1. Those are in def2-TZVP. The level with the largest share (96%) of the orbital that ωB97X-D3(BJ)'s ion lacks is moved to ωB97M-V's vertical ionisation energy, as is any that lies above that, and the others keep Hartree–Fock's energies, which are often too deep. The rates depend strongly on those levels, so they're rougher than the peak. It's the total over all the ions that a collision gives, but leaves out excitation followed by autoionisation. Orbitals of like energies are listed together. Atoms beyond Ne have that basis uncontracted, and SBKJC core potentials, after Huo and Kim (Chem. Phys. Lett. 319, 576). Ionisation from those cores is left out.", "on_G₀W₀'s_levels": "The same sum, on ωB97X-D3(BJ)'s orbitals in that basis, with their binding energies from PySCF's G₀W₀ (density-fitted, by analytic continuation), and with no level moved. Each estimates a band of the photoelectron spectrum, without spin–orbit coupling, though beyond about 20 eV a real band often breaks up into satellites. Levels that DFT puts deeper than 40 eV only keep DFT's energies, and are marked so. A level's make-up is Löwdin's, in the free atoms' orbitals.", "dipole_and_polarisability": "ωB97M-V without its VV10 term, in PySCF, with all electrons in x2c-TZVPPall and diffuse functions. The polarisability is the electronic part alone, from the dipole in small static fields."}, "checks_against_measurements": ["On 13 measured peak cross sections of main-group molecules (etchants, CO2 and halides of Si, Ga, Ge and Sn), BEB on Hartree–Fock's levels is off by a mean of 1.54 Å² (20.6%), and it misses the limits that were set beforehand (20% in values, 50% in their differences, and 85% of those with the right sign). Its mean signed error is -9.8%, and its largest is 3.71 Å². Its differences between related molecules are 38% off, and 10 of the 11 that are clearly not zero have the right sign. On those 13, BEB on G₀W₀'s levels is off by 22.7%, and misses the limits too. On 7 more (alcohols, oxides of nitrogen and C2H2), which are too few to judge, the two are off by 12.5% and 20.6%, or 16.1% and 19.5% with a rough value for SiMe4.", "The rates, and the cross sections away from the peak, aren't checked.", "On 240 measured photoelectron bands up to 20 eV, of 50 small closed-shell molecules with no metal (matched in order), G₀W₀ is off by a mean of 0.24 eV (1.6%) and at most 1.0 eV, which passes the limit of 3% that was set beforehand. On 58 measured first bands of closed shells, many with heavy atoms, G₀W₀ is off by a mean of 0.15 eV (1.3%) and at most 0.5 eV, which passes the limit of 3% that was set beforehand. Radicals' aren't checked.", "On 16 measured polarisabilities (of hydrides, halides, three metallocenes and OsO4), ωB97M-V is off by a mean of 0.31 Å³ (3.6%), which passes the limit of 6% that was set beforehand, as do its trends. It had no case like this one, so this counts as unchecked."], "vertical_ionisation_energy_eV": {"ωB97M-V": 8.24, "PBE0-D3(BJ)": 7.95, "r²SCAN-D4": 7.75, "B2GP-PLYP-D3(BJ)": 8.13}, "Hartree–Fock_orbitals_[binding_eV,kinetic_eV,electrons]": [[8.9, 35.8, 2, "moved to the ionisation energy"], [9.0, 32.0, 2], [11.9, 24.7, 2], [13.2, 29.7, 8], [13.5, 25.2, 4], [15.1, 27.5, 2], [15.6, 26.5, 4], [16.4, 24.3, 4], [16.9, 23.4, 2], [19.8, 245.1, 6], [20.0, 298.3, 4], [20.5, 150.6, 2], [23.6, 34.6, 2], [23.9, 44.2, 2], [26.0, 33.6, 4], [28.5, 24.9, 2], [104.5, 151.2, 6], [156.8, 79.2, 2], [305.0, 435.9, 10]], "BEB_cross_section_Å²": {"10 eV": 0.518, "12 eV": 1.26, "15 eV": 3.18, "20 eV": 7.78, "30 eV": 14.5, "50 eV": 20.0, "70 eV": 21.1, "100 eV": 20.5, "200 eV": 16.4, "500 eV": 9.83, "1000 eV": 6.06}, "its_peak": {"eV": 73, "Å²": 21.1}, "BEB_rate_coefficient_for_Maxwellian_electrons_m³_per_s": {"kT = 2 eV": {"value": 7.2e-16, "with_the_methods'_highest_and_lowest_ionisation_energies": [7.2e-16, 8.6e-16]}, "kT = 3 eV": {"value": 4.9e-15, "with_the_methods'_highest_and_lowest_ionisation_energies": [4.9e-15, 5.5e-15]}, "kT = 5 eV": {"value": 2.9e-14, "with_the_methods'_highest_and_lowest_ionisation_energies": [2.9e-14, 3.1e-14]}, "kT = 10 eV": {"value": 1.5e-13, "with_the_methods'_highest_and_lowest_ionisation_energies": [1.5e-13, 1.5e-13]}}, "on_G₀W₀'s_levels": {"G₀W₀_levels_[binding_eV,kinetic_eV,electrons,make-up]": [[8.4, 44.7, 2, "36% P 3p, 34% C 2p"], [8.5, 35.1, 2, "84% C 2p"], [11.2, 30.8, 2, "41% C 2p, 24% Zn 4s"], [12.4, 30.2, 4, "60% C 2p"], [12.5, 45.6, 4, "53% C 2p, 38% H 1s"], [12.8, 27.0, 4, "58% C 2p, 38% H 1s"], [14.2, 28.3, 2, "59% C 2p, 39% H 1s"], [14.6, 30.6, 4, "59% C 2p, 36% H 1s"], [15.2, 125.4, 2, "39% C 2p, 36% Zn 3d"], [15.3, 79.8, 2, "48% C 2p, 25% H 1s"], [15.3, 254.6, 8, "83% Zn 3d"], [15.4, 203.0, 2, "65% Zn 3d, 21% C 2p"], [15.8, 65.0, 2, "46% C 2p, 24% H 1s"], [18.2, 24.8, 2, "39% C 2p, 28% P 3s"], [20.8, 35.6, 4, "52% C 2s, 41% H 1s"], [23.0, 34.4, 4, "52% C 2s, 36% H 1s"], [24.7, 24.5, 2, "42% C 2s, 24% H 1s"], [89.0, 150.6, 6, "100% Zn 3p", "DFT's"], [136.3, 78.8, 2, "99% Zn 3s", "DFT's"], [279.1, 435.5, 10, "99% C 1s", "DFT's"]], "BEB_cross_section_Å²": {"10 eV": 0.53, "12 eV": 1.29, "15 eV": 3.65, "20 eV": 8.59, "30 eV": 15.7, "50 eV": 21.4, "70 eV": 22.6, "100 eV": 22.1, "200 eV": 17.9, "500 eV": 10.9, "1000 eV": 6.75}, "its_peak": {"eV": 75, "Å²": 22.7}, "BEB_rate_coefficient_for_Maxwellian_electrons_m³_per_s": {"kT = 2 eV": 7.8e-16, "kT = 3 eV": 5.4e-15, "kT = 5 eV": 3.2e-14, "kT = 10 eV": 1.6e-13}, "agreement": "Its first level, at 8.44 eV, is 2% above ωB97M-V's vertical ionisation energy without its spin–orbit shift. Its peak is 7% above that on Hartree–Fock's levels, and its rate at kT = 3 eV is 10% above theirs."}, "in_ωB97M-V": {"dipole_moment_D": 4.5, "mean_polarisability_Å³": 17.9}, "atoms_in_ωB97X-D3(BJ)_Å": "Zn 0.000 0.000 0.000; C -1.504 -0.287 1.248; H -1.630 0.578 1.926; H -1.394 -1.183 1.882; H -2.456 -0.392 0.695; C 1.739 -0.382 -0.872; H 1.595 -0.601 -1.947; H 2.273 -1.243 -0.437; H 2.424 0.484 -0.818; C 0.106 2.378 -2.885; P -0.476 2.254 -1.161; C -2.104 3.076 -1.213; C 0.564 3.492 -0.314; H -0.529 1.755 -3.532; H 0.088 3.416 -3.253; H 1.132 1.987 -2.941; H -2.042 4.087 -1.645; H -2.507 3.142 -0.192; H -2.800 2.471 -1.812; H 1.608 3.144 -0.312; H 0.513 4.478 -0.803; H 0.236 3.592 0.731", "run_times": ["ωB97X-D3(BJ) relaxations of a neutral species, with its vibrations, and its single points in four functionals and with spin–orbit coupling, and its ions at that structure, its Hartree–Fock orbitals and its dipole in small fields, in PySCF (22 atoms): 1,032 s on 8 vCPUs (AMD EPYC).", "ωB97X-D3(BJ) single points of a neutral and its cation, with the neutral's Hartree–Fock orbitals and G0W0 levels, in PySCF (22 atoms): 293 s on 8 vCPUs (AMD EPYC)."]}